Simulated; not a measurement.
{"property": "capture of carriers at a defect's level", "host": "crystalline InGaZnO₄, with Ga and Zn ordered in rows", "formula": "InGaZnO4", "space_group": "P2/m", "defect": "Li on a site of Zn next to a vacancy of Ga", "symbol": "Li_Zn–v_Ga", "level": "(+2/+1)", "series": ["Capture at the levels of Li_Zn–v_Ga in crystalline InGaZnO₄, with Ga and Zn ordered in rows", "Capture at the (+2/+1) level of Li_Zn in crystalline InGaZnO₄, with Ga and Zn ordered in rows, alone and with a neighbouring defect", "Capture at the (+2/+1) level of v_Ga in crystalline InGaZnO₄, with Ga and Zn ordered in rows, alone and with a neighbouring defect"], "method": "Every value is calculated by DFT, and not measured, in our plane-wave PAW DFT code. Each is under its method's name: the screened hybrid HSE06; DD-r²SCAN, which is r²SCAN with a share of 1/ε∞ = 0.247 of unscreened exact exchange; the middle-range hybrid HISS; or plain r²SCAN, whose gap is too narrow. The cell has 168 sites, on r²SCAN's lattice, with one mean-value k-point and smooth cutoffs centred on 510 eV (HSE06 and HISS) and 540 eV (DD-r²SCAN and r²SCAN). Each charge's start came from a search of many sites, shapes and spins in r²SCAN and HSE06, on an earlier build. HSE06 relaxed those starts. To find two states that a downhill path joins, one charge's structure is then given the other charge and relaxed. Each method relaxed both states at those spins, and followed each along the line through the minima, with closed shells kept unpolarised. Lower electronic states were searched for at both minima's structures, and not at the other points. The points take a looser SCF tolerance than the default, which moved a test's energy by under 0.2 meV. Where the carrier leaves its orbital on the defect, the difference of the two curves is extended as a straight line. Levels have Kumagai and Oba's correction (Phys. Rev. B 89, 195205), and count from that method's own band edges. The ions beyond the cell are added, as a second vibration that a point charge displaces, to the relaxation energies, Huang–Rhys factors, light, barriers and cross-sections. Cross-sections follow Alkauskas, Yan and Van de Walle (Phys. Rev. B 90, 075202), on each method's anharmonic curves. All take HSE06's electron–phonon coupling with the bands within 26 meV of the edge, uncorrected for the cell's charge, and a point charge's Sommerfeld factor at HSE06's harmonic mean mass. That analysis is by our own code. There is no spin–orbit coupling, dispersion term, vibrational entropy or narrowing of the gap by vibrations.", "lab_check": {"result": "This kind missed most of the marks that were set before it was compared with measurements. Only its levels passed. The figures are HSE06's, mostly for Si, Ge and GaN, and no gate oxide or silicon nitride was checked.", "levels": "Passed in HSE06 and DD-r²SCAN, and missed in the other two. 55 of 57 were found, and missed by 0.13 eV on average (10% of the gap), and by up to 0.67. DD-r²SCAN's missed by 0.13, HISS's by 0.18 and r²SCAN's by 0.28. Differences within a host missed by 0.14 eV, which is 90% of their mean size, though those over 0.2 eV had the right sign in 93% of pairs. The only three in oxides (Ga₂O₃ and ZnO) were all about 0.4 eV too shallow (34 to 71% of their depth). HSE06's gaps of GaN and AlN are 8% too narrow, and the other hybrids' 5 to 16% too wide. Oxides' gaps may be further off.", "relaxation_energies": "Missed. 20 were too large by 0.17 eV on average (53% of the measured mean), as an offset and not a factor, and the other hybrids' were larger still. In GaN about 0.07 eV of that comes from how the measured ones are defined. Changes within a host were good to 28%, and those over 0.1 eV had the right sign in 96% of pairs. Ten phonon energies were 37% too low, largely as they leave out the ions beyond the cell.", "light": "Missed. All 16 energies were too low, by 0.45 eV on average (17%; DD-r²SCAN's missed by 12% and HISS's by 11%) and by up to 1.3 in ZnO, though changes over 0.2 eV within a host all had the right sign. Ten widths in GaN were within 11% on average, but their order was unreliable.", "cross_sections": "Missed badly. 30 of 44 got a value. The 16 that release under three times their relaxation energy were off by a median factor of 10, and by up to 10⁵. The other 14 were off by a median factor of about 6,000, and by up to 10¹⁰ or more, nearly all too low, as were all 7 at attractive centres.", "barriers": "Missed. The cross-sections' own had a value for only 11, which missed by 0.02 eV on average, or as much as their size. Of the 16 classical barriers on the curves, 8 were under 0.1 eV, and the rest were 0.12 to 2.3 eV. So a high barrier or a small cross-section here doesn't show that the real capture is slow."}, "known_error": "A random sample, of 69 levels of 25 defects, was repeated in HSE06 in a cell about twice as large, at one k-point. In gaps over 2 eV the levels moved by 0.3% of the gap on average, the relaxation energies by 1.5% of their mean and the barriers by 5% of theirs. In narrower gaps those were 1.3%, 7% and 27%, the last mostly in a few cases. Cross-sections typically moved under twofold, but at worst by over 10⁵ (in Ge). By the later, fuller set of those repeats, about one in nine distances between the minima, and one in seven Huang–Rhys factors, moved by 10% or more. Searching 26 crossings in all coordinates changed their barriers by about 20% of their mean, and lowered 5 by over 0.1 eV. In a small cell, VASP's HSE06 repeated 172 sums of the two relaxation energies to 0.3% of their mean in the wider gaps, and to 0.5% in the narrower. In one more it ended in another electronic state, and was 55% higher. A barrier that rests on an extended curve is rough. Searching 61 defects again, with three times the random moves, found a lower state at 7 of their 183 stable charges (4%).", "definitions": "Q is the mass-weighted distance along the straight line from the higher charge's minimum (x = 0) to the lower's (x = 1). A charge's relaxation energy is its energy at the other's structure above its own minimum. Its phonon energy is from the cell's curvature along Q about that minimum, and its Huang–Rhys factor counts the phonons in its relaxation. A barrier on the curves is the least classical energy at which the two states meet, with the carrier at its band's edge. Tunnelling or a crossing off the line can make a real activation energy far lower, and a repulsive centre's field adds to it. Marcus's is (released − λ)²/4λ, for the mean relaxation energy λ, where the two are within twofold. A capture is inverted if it releases more than the final charge's relaxation energy. Light's energies are vertical ones, between the level and that band's edge. They're given where they lie in the gap and both charges keep the carrier on the defect, and don't show that it glows. A width is at half height, for a Gaussian. It takes one vibration along the line for all those in the cell, and so is narrower than they would give wherever soft and stiff ones both take part. A cross-section is for direct capture by many phonons alone, into one final structure, and is the coefficient over √(3kT/m), with the density-of-states mass. It leaves out capture through excited or hydrogen-like states, other vibrations, Auger capture and light, so a real one can be far larger. The carrier is taken to be in its band, though many oxides trap holes by themselves. A host's atom between the sites, with an empty site beside it, has sometimes just swung aside by about 1 Å, with its bonds whole. A small v is a vacancy.", "notes_with_values_in_HSE06_unless_they_name_another_method": ["Some of these results are doubtful; see the notes after them."], "band_gap_eV": {"HSE06": 3.02, "DD-r²SCAN": 4.08, "HISS": 4.04, "r²SCAN": 1.79}, "level_above_valence_band_eV": {"HSE06": 0.64, "DD-r²SCAN": 1.29, "HISS": 1.18, "r²SCAN": -0.14}, "distance_between_the_minima_u½Å": {"HSE06": 4.43, "DD-r²SCAN": 3.85, "HISS": 4.2, "r²SCAN": 1.43}, "longest_move_of_an_atom_Å": {"HSE06": 0.3, "DD-r²SCAN": 0.27, "HISS": 0.28, "r²SCAN": 0.12}, "part_of_each_relaxation_energy_from_ions_beyond_the_cell_eV": 0.26, "states": [{"charge": 2, "net_spin_μB": 0, "structure_in_HSE06": "One Li lies on a 5-fold site of Zn, with 4 O at 1.92 to 2.37 Å. A 5-fold site of Ga is empty, 3.54 Å from the Li. Of the host's other atoms, these have drawn together: O–O from 2.91 to 1.19 Å. Of the host's other atoms, these have drawn apart: O–Zn from 1.98 to 2.69 Å.", "relaxation_energy_eV": {"HSE06": 0.82, "DD-r²SCAN": 1.06, "HISS": 1.19, "r²SCAN": 0.37}, "phonon_energy_meV": {"HSE06": 18, "DD-r²SCAN": 23, "HISS": 23, "r²SCAN": 22}, "Huang_Rhys_factor": {"HSE06": 35.0, "DD-r²SCAN": 38.0, "HISS": 45.0, "r²SCAN": 8.7}}, {"charge": 1, "net_spin_μB": 1, "structure_in_HSE06": "One Li lies on a 5-fold site of Zn, with 4 O at 1.92 to 2.30 Å. A 5-fold site of Ga is empty, 3.54 Å from the Li. Of the host's other atoms, these have drawn together: O–O from 2.91 to 1.19 Å. Of the host's other atoms, these have drawn apart: O–Zn from 1.98 to 2.69 Å.", "relaxation_energy_eV": {"HSE06": 1.17, "DD-r²SCAN": 1.34, "HISS": 1.43, "r²SCAN": 0.41}, "phonon_energy_meV": {"HSE06": 23, "DD-r²SCAN": 29, "HISS": 27, "r²SCAN": 24}, "Huang_Rhys_factor": {"HSE06": 44.0, "DD-r²SCAN": 41.0, "HISS": 46.0, "r²SCAN": 9.6}}], "electron_capture": {"reaction": "Li_Zn–v_Ga(+2) + e⁻ → Li_Zn–v_Ga(+1)", "centre": "attractive", "energy_released_eV": {"HSE06": 2.38, "DD-r²SCAN": 2.8, "HISS": 2.86, "r²SCAN": 1.93}, "barrier_rests_on_an_extended_curve_in": "HSE06, DD-r²SCAN and HISS", "Marcus's_barrier_eV": {"HSE06": 0.48, "DD-r²SCAN": 0.53, "HISS": 0.46, "r²SCAN": 1.54}, "emitted_light_eV": {"HSE06": 1.2, "DD-r²SCAN": 1.46, "HISS": 1.43, "r²SCAN": 1.53}, "its_width_at_0_K_eV": {"HSE06": 0.44, "DD-r²SCAN": 0.48, "HISS": 0.48, "r²SCAN": 0.35}, "absorbed_light_that_frees_the_carrier_eV": {"DD-r²SCAN": 3.85}, "doubts_on_the_cross_section": "With the coupling at Li_Zn–v_Ga(+2) instead, HSE06 gives 1.1e-19 cm². An attractive centre often captures much faster through its hydrogen-like states.", "direct_multiphonon_cross_section_at_300_K_cm²": {"HSE06": 3.1e-18, "DD-r²SCAN": 5.9e-20, "HISS": 2.1e-19}, "its_range_among_the_hybrids_in_decades": 1.7, "in_HSE06": {"coupling_eV_per_u½Å": 0.0097, "coupling_taken_at": "Li_Zn–v_Ga(+1)", "Sommerfeld_factor_at_300_K": 14.0, "coefficient_at_300_K_cm³_per_s": 7.2e-11, "cross_section_cm²": {"150 K": 3.1e-19, "450 K": 1.7e-17}, "its_activation_energy_near_300_K_eV": 0.11}}, "hole_capture": {"reaction": "Li_Zn–v_Ga(+1) + h⁺ → Li_Zn–v_Ga(+2)", "centre": "repulsive", "energy_released_eV": {"HSE06": 0.64, "DD-r²SCAN": 1.29, "HISS": 1.18, "r²SCAN": -0.14}, "barrier_rests_on_an_extended_curve_in": "DD-r²SCAN", "barrier_on_the_curves_eV": {"HSE06": 0.02, "DD-r²SCAN": 0.02, "HISS": 0.0}, "Marcus's_barrier_eV": {"HSE06": 0.03, "DD-r²SCAN": 0.0, "HISS": 0.0, "r²SCAN": 0.18}, "emitted_light_eV": {"DD-r²SCAN": 0.23}, "absorbed_light_that_frees_the_carrier_eV": {"HSE06": 1.82, "DD-r²SCAN": 2.63, "HISS": 2.61, "r²SCAN": 0.26}, "direct_multiphonon_cross_section_at_300_K_cm²": {"HSE06": 5.7e-18, "DD-r²SCAN": 3.6e-18, "HISS": 7.3e-18}, "its_range_among_the_hybrids_in_decades": 0.3, "in_HSE06": {"coupling_eV_per_u½Å": 0.013, "coupling_taken_at": "Li_Zn–v_Ga(+2)", "Sommerfeld_factor_at_300_K": 0.00055, "coefficient_at_300_K_cm³_per_s": 4.7e-11, "cross_section_cm²": {"150 K": 6.2e-19, "450 K": 1.5e-17}, "its_activation_energy_near_300_K_eV": 0.07}}, "agreement_between_methods": {"the_level_lies": {"in the gap's lower half": "HSE06, DD-r²SCAN and HISS", "outside the gap": "r²SCAN"}, "the_lower_barrier_on_the_curves_is": {"the hole's": "HSE06, DD-r²SCAN, HISS and r²SCAN"}, "the_electron's_capture_is": {"inverted": "HSE06, DD-r²SCAN, HISS and r²SCAN"}, "the_hole's_capture_is": {"not inverted": "HSE06, HISS and r²SCAN", "inverted": "DD-r²SCAN"}, "range_of_λ_among_the_hybrids_as_percent_of_its_mean": 27}, "atoms_in_HSE06": {"orbital_that_takes_the_carrier": "By Löwdin's projections at x = 0.5 and one k-point, which can make like atoms differ, it has 66% on O6 (mostly p) and 8% on O10 (mostly p), and 3% on the half of the atoms that is furthest from the defect.", "bonds_and_near_distances_that_change_most_Å_from_+2_to_+1": ["In1–O12 2.596 → 3.047", "Ga2–O12 2.753 → 2.328", "Zn1–O6 2.465 → 2.057", "Zn1–O11 1.970 → 2.132", "Ga1–O10 2.139 → 2.271", "Zn2–O6 1.976 → 1.889", "O6–O2 2.686 → 2.727", "O8–O7 3.000 → 3.029", "O8–O6 3.004 → 2.976"], "shortest_distances_between_a_vacancy's_neighbours_Å": ["O–O 1.19 → 1.19 (2.91 in the perfect crystal)", "O–O 2.69 → 2.67 (2.85 in the perfect crystal)", "O–O 2.69 → 2.73 (2.85 in the perfect crystal)", "O–O 2.76 → 2.74 (2.61 in the perfect crystal)", "O–O 2.82 → 2.83 (3.22 in the perfect crystal)", "O–O 2.92 → 2.94 (3.22 in the perfect crystal)"], "columns": "atom | place at x = 0, in Å from the defect's middle | move to x = 1, in Å | moments at x = 0 and 1, in μB | Bader charges likewise", "nearest_atoms": ["Li1 | 0.82 1.56 0.10 | 0.00 0.01 -0.05 | 0.01 0.01 | 0.90 0.90", "O1 | 0.06 -0.92 0.22 | 0.01 -0.02 -0.06 | 0.97 0.95 | 0.00 -0.01", "O2 | -0.59 -1.36 1.11 | 0.00 -0.02 -0.07 | 0.90 0.91 | -0.07 -0.07", "O3 | -0.90 2.26 -0.40 | -0.01 0.01 0.01 | 0.00 0.00 | -1.37 -1.37", "O4 | 2.55 2.32 -0.27 | 0.01 0.02 0.00 | 0.00 0.00 | -1.38 -1.38", "O5 | 0.89 1.25 2.02 | -0.01 0.01 -0.05 | 0.01 0.00 | -1.33 -1.33", "O6 | -0.78 -3.68 -0.23 | -0.02 -0.01 -0.16 | -0.78 0.01 | -0.79 -1.30", "O7 | -2.67 -0.41 -0.30 | -0.01 0.00 0.00 | -0.76 -0.76 | -0.81 -0.81", "O8 | -0.77 -1.54 -2.34 | 0.01 0.06 -0.06 | 0.00 0.02 | -1.29 -1.30", "O9 | 0.75 1.15 -2.24 | 0.01 0.01 0.02 | 0.00 0.00 | -1.34 -1.35", "Zn1 | -0.88 -3.44 -2.68 | 0.02 -0.01 0.24 | -0.02 0.00 | 1.36 1.37", "Zn2 | -2.56 -4.49 0.01 | 0.08 0.05 0.01 | -0.02 0.00 | 1.37 1.35", "Ga1 | 0.88 -4.53 -0.03 | -0.10 0.06 -0.02 | -0.01 0.00 | 2.00 1.98", "In1 | 1.00 -0.47 3.33 | -0.02 -0.02 -0.15 | 0.01 0.01 | 1.96 1.94", "O10 | 0.79 -4.39 -2.17 | 0.10 -0.04 -0.16 | -0.06 0.00 | -1.30 -1.34", "O11 | -0.89 -3.49 -4.64 | 0.00 0.00 0.08 | 0.00 0.00 | -1.30 -1.29", "O12 | 0.93 -0.53 5.92 | -0.03 -0.02 0.30 | 0.00 0.00 | -1.34 -1.35", "Ga2 | 0.86 -0.58 8.67 | 0.01 0.01 -0.13 | 0.00 0.00 | 1.97 1.98"]}, "curves_in_HSE06": {"columns": "x | Q in u½Å | the cell's energy in eV above its own minimum, of Li_Zn–v_Ga(+2) | of Li_Zn–v_Ga(+1). Brackets mark a point that the curve leaves out, as one charge's electrons are changing their state there or before it, and a dash one that wasn't obtained.", "points": ["-1.47 | -6.53 | 2.679 | –", "-1.16 | -5.16 | 1.458 | –", "-0.82 | -3.65 | 0.644 | –", "-0.45 | -2.01 | 0.174 | (1.193)", "0.00 | 0.00 | 0.000 | 0.914", "0.25 | 1.11 | 0.044 | 0.543", "0.50 | 2.22 | 0.164 | 0.257", "0.75 | 3.32 | 0.343 | 0.069", "1.00 | 4.43 | 0.562 | 0.000", "1.36 | 6.04 | (0.979) | 0.186", "1.63 | 7.24 | (1.507) | 0.650", "1.88 | 8.34 | – | 1.460", "2.11 | 9.35 | – | 2.674"]}, "host_crystal": {"primitive_cell_Å": ["6.6346 0.0248 0.0275", "-1.6479 2.8543 0.0000", "1.6985 0.9806 8.6074"], "supercell_matrix": [[-2, -3, 1], [0, 3, -1], [-1, -3, -1]], "nearest_image_Å": 13.2, "means_over_directions_in_r²SCAN": {"optical_permittivity": 4.05, "static_permittivity": 11.9, "mean_longitudinal_optical_phonon_meV": 70}, "masses_of_one_band_and_valley_in_HSE06": {"electron": {"density_of_states": 0.25, "harmonic_mean": 0.25}, "hole": {"density_of_states": 2.1, "harmonic_mean": 1.7}}}, "notes_on_the_results": {"notes_with_values_in_HSE06_unless_they_name_another_method": ["In the search for starts Li_Zn–v_Ga(+2) had another spin within 0.1 eV, so its spin is undecided.", "In r²SCAN the search's lowest Li_Zn–v_Ga(+2) had a net spin of 2 μB, but that method's values here are at HSE06's spin.", "Li_Zn–v_Ga(+2) has opposed moments, and may be a broken-symmetry stand-in for its true spin state.", "In the search for starts Li_Zn–v_Ga(+1) had another spin within 0.1 eV, so its spin is undecided.", "In r²SCAN the search's lowest Li_Zn–v_Ga(+1) had a net spin of 3 μB, but that method's values here are at HSE06's spin.", "Li_Zn–v_Ga(+1) has opposed moments, and may be a broken-symmetry stand-in for its true spin state.", "In DD-r²SCAN and HISS Li_Zn–v_Ga(+1) changes its electronic state on the way to the conduction band, probably as its remaining hole hops to the carrier's atom. Its curve is extended from before that change.", "In r²SCAN an atom ended over 0.25 Å from its start, so the values are for another structure than HSE06's.", "In r²SCAN the level lies outside the gap, so one of the two charges would give up its carrier to a band."]}, "run_times": ["HSE06 relaxation and search for lower electronic states in our DFT code, 3 runs (167 atoms): 41 to 59 s each on one H100.", "HSE06 in our DFT code: both charges' relaxations, the points of both curves, and the searches for lower electronic states (167 atoms): 320 s on one H100.", "HSE06 relaxation of the perfect supercell, and band edges in the primitive cell, in our DFT code (168 atoms): 20 s on one H200.", "HSE06 electron–phonon couplings with the band edges in our DFT code (167 atoms): 230 s on one H100.", "DD-r²SCAN in our DFT code: both charges' relaxations, the points of both curves, and the searches for lower electronic states (167 atoms): 537 s on one H100.", "DD-r²SCAN relaxation of the perfect supercell, and band edges in the primitive cell, in our DFT code (168 atoms): 27 s on one H200.", "HISS in our DFT code: both charges' relaxations, the points of both curves, and the searches for lower electronic states (167 atoms): 696 s on one H100.", "HISS relaxation of the perfect supercell, and band edges in the primitive cell, in our DFT code (168 atoms): 41 s on one H200.", "r²SCAN in our DFT code: both charges' relaxations, the points of both curves, and the searches for lower electronic states (167 atoms): 1,940 s on 32 vCPUs (AMD EPYC 9755).", "r²SCAN relaxation of the perfect supercell, and band edges in the primitive cell, in our DFT code (168 atoms): 18 s on 32 vCPUs (AMD EPYC)."]}